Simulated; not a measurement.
{"formula": "TiCu5Zn6", "space_group": "Immm", "property": "plasma frequency and Fermi velocity", "method": {"name": "r²SCAN", "program": "The DFT code and BoltzTraP2 26.3.1", "known_error": "In our tests on 28 metals, its plasma frequencies missed the measured ones by 13% in the median and were mostly too high, most of all in the magnets Fe and FeSn, at 1.7 and 2.6 times the measured."}, "notes": ["BoltzTraP2 interpolated the bands from 312 irreducible k-points. The sums over the Fermi surface are at 300 K, without spin–orbit coupling. The plasma frequency is Drude's, unscreened. All electrons are taken to have one mean free path λ, which isn't calculated. Correlations that make electrons heavier are left out.", "These are the figures of the magnetic order that is given, and can change much with that order."], "caution": "The crystal's structure or ground state is in some doubt; see the notes after the results.", "values": {"plasma_frequency_eV": 3.56, "rms_fermi_velocity_1e5_m_per_s": 4.58, "resistivity_times_mean_free_path_1e-16_ohm_m2": 18.9, "lowest_plasma_frequency_eV": 2.55, "highest_plasma_frequency_eV": 4.92, "resistivity_times_mean_free_path_along_best_axis_1e-16_ohm_m2": 10.3, "resistivity_times_mean_free_path_along_worst_axis_1e-16_ohm_m2": 33.6}, "structure": {"cell": {"a": 3.953, "b": 7.047, "c": 11.195}, "sites": [["Ti", "2a", 0, 0, 0], ["Cu", "2d", 0.5, 0, 0.5], ["Cu", "4i", 0, 0, 0.3125], ["Cu", "4j", 0.5, 0, 0.158], ["Zn", "4h", 0, 0.2238, 0.5], ["Zn", "8l", 0, 0.271, 0.1679]], "relaxed_in": "r²SCAN", "starting_structure": "a calculated one from the Alexandria database"}, "ground_state": {"method": "r²SCAN", "program": "dft", "energy_above_hull_meV_per_atom": 54, "magnetic_order": "antiferromagnetic"}, "notes_on_the_results": {"notes": ["The plasma frequency is 4.92 eV along a, 2.68 along b and 2.55 along c, with a root mean square of 3.56. On their own k-mesh, these sums have 0.30 states per eV and atom at the Fermi level.", "The resistivity times λ is 10.3 × 10⁻¹⁶ Ω m² along a, 31.7 along b and 33.6 along c, with a harmonic mean of 18.9.", "The remaining notes are on the crystal's structure and ground state.", "Only some starts reach its moments, and DFT often gives such a metal moments that the real one lacks, so this one's may not be real."]}, "run_times": {"this_property": ["r²SCAN single point with band energies, 8 runs (24 atoms, 270 k-points, spin-polarised): from 33 s (bands at 54 k-points) to 3.0 min (bands at 160 k-points) on 16 vCPUs, summing to 10 min.", "BoltzTraP2, band interpolation and Boltzmann transport, 3 runs (24 atoms, 22 bands): from 6 s (54 irreducible k-points) to 10 s (312 irreducible k-points) on 4 vCPUs (AMD EPYC), summing to 23 s.", "Together these used 2.8 vCPU-hours."]}}